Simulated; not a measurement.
{"property": "adsorption energy", "adsorbate": "triazole", "adsorbate_name": "1,2,4-triazole", "adsorbate_formula": "C2H3N3", "surface": "bare α-MoO₃(010)", "series": ["Adsorption of aromatic rings on bare α-MoO₃(010), changing the ring"], "definition": "The energy of the slab with one adsorbate, less those of the relaxed clean slab and the free adsorbate, so that a negative one means binding. It has no zero-point, thermal or spin–orbit term.", "method": "Plane-wave PAW DFT, with a dipole correction and Gaussian smearing of 0.01 eV, extrapolated to none. r²SCAN+rVV10 relaxed the slabs at a cutoff of 570 eV with a shifted 2×2 mesh. rev-vdW-DF2, RPBE-D3, HSE06-D3 and ωB97M-V are self-consistent single points on those structures, at 510 eV (570 for ωB97M-V). D3 is the dftd3 library's, with zero damping for RPBE and Becke–Johnson damping for HSE06. The free adsorbate is in a box, at Γ. The DFT code's cutoffs are the middle of a smooth edge, and its single points have its search for lower electronic states. The slab's runs have no spin, and that with the adsorbate was tested for a magnetic state.", "slab": "The slab was cut from the bulk crystal, with one double layer of octahedra, of which the lower Mo and two in three of their O are held. Its cell has 54 O and 18 Mo, and one adsorbate on one side, which is 0.77 per nm².", "search": "The learned potential PET-MAD with D3 and another learned potential proposed poses from 240 starts and 48 further moves. DFT took a few steps in 10 trials, and went on to relax 4. The search was for the whole molecule, and didn't look for its reactions, whose products may lie much lower. Starts were put in contact, so a barrier may lie between the gas and a structure here.", "known_errors": "Against 25 measured energies of small molecules on bare MgO, TiO₂ and ZnO, r²SCAN+rVV10 passed our check. It missed them by 0.12 eV on average (20% of their mean), always binding too strongly, and changes between like cases by 0.08 eV (23%). The other methods' errors in the energies were 9% in rev-vdW-DF2, 17% in RPBE-D3, 24% in HSE06-D3 and 19% in ωB97M-V. In 76 adsorptions of molecules on silicon and, less often, its oxide and nitride, mostly weak ones, the mean differences from our values corrected to CCSD(T) were 8% (0.05 eV) for r²SCAN+rVV10, 10% for rev-vdW-DF2, 12% for ωB97M-V, 15% for RPBE-D3 and 17% for HSE06-D3. In 70 random cases, two searches that were at least as thorough as this one differed by over 0.05 eV in five (by up to 1.2 eV, or about 50%), and in a sixth only one of them found a minimum with the molecule whole. So a lower structure is missed in a few per cent or more. In 25 cases, 1.3 to 2 times the area moved the energy by 0.02 eV on average (1%), and 0.19 at most. In 27 cases on nine crystalline faces, a slab half as thick again moved it by 0.01 eV on average (1%) and 0.08 at most, but on rutile TiO₂(110) the thickness moved it by up to 0.3 eV (12%).", "notes": ["The face's indices are those of the setting Pbnm. The slab is one sheet, which is too thin for a step that removes Mo."], "adsorption_energy_eV": {"r²SCAN+rVV10": -0.39, "rev-vdW-DF2": -0.3, "RPBE-D3": -0.3, "HSE06-D3": -0.36, "ωB97M-V": -0.39}, "agreement": "The 5 functionals agree on the sign. They span 0.09 eV, or 23% of r²SCAN+rVV10's value.", "in_r²SCAN+rVV10": {"geometry": {"about": "A bond here is a distance within 0.4 Å of the sum of two covalent radii, or 0.3 Å with H.", "binding": "No atom of it is within bonding distance of the surface, and it has no ordinary hydrogen bond.", "pair_that_comes_nearest_to_a_bond_ang": {"adsorbate C to surface O": 3.01}, "height_of_its_lowest_N_over_the_outermost_O_ang": 1.24, "its_most_changed_bonds_free_and_adsorbed_ang": {"C–N": [[1.345, 1.341], [1.359, 1.361], [1.322, 1.32], [1.318, 1.32]], "C–H": [[1.078, 1.077], [1.078, 1.077]], "N–N": [[1.35, 1.351]]}, "largest_move_in_the_slab_but_for_H_ang": {"O": 0.12}, "shortest_distance_to_its_periodic_images_ang": 6.87}, "parts_of_the_energy_eV": {"straining_the_slab": 0.04, "straining_the_adsorbate": 0.0, "joining_the_two_in_those_shapes": -0.43}, "rVV10's_term_within_the_whole_eV": -0.21, "bader_charges_e": {"net_on_the_adsorbate's_atoms": 0.04}, "dipole_of_the_free_adsorbate_debye": 2.85, "shift_of_the_vacuum_level_on_adsorption_eV": -0.48, "other_relaxed_structures": [{"binding": "No atom of it is within bonding distance of the surface. It donates 1 hydrogen bond.", "energy_from_the_same_zero_eV": -0.37}], "structure": {"about": "In Å, from the slab's nearest atom, with z along the outward normal.", "cell_ang": [[11.036, 0.0, 0.0], [0.0, 11.71, 0.0], [0.0, 0.0, 27.0]], "adsorbate": ["C -3.01 2.01 2.11", "N -1.96 2.00 1.24", "C -0.92 2.01 2.04", "N -1.33 2.02 3.32", "N -2.67 2.02 3.39", "H -4.04 2.01 1.80", "H 0.12 2.01 1.75", "H -0.78 2.03 4.16"], "nearest_atoms_of_the_slab": ["O 0.00 0.00 0.00", "O 0.00 4.04 0.02", "O -3.87 0.00 0.00", "O -3.86 4.05 0.02", "O -3.79 1.97 -1.82", "O -0.08 1.97 -1.82", "Mo -3.78 0.23 -1.64", "Mo -0.09 0.23 -1.65", "O -1.93 3.83 -2.14", "O -1.94 -0.06 -2.16"]}}, "orbital_levels_from_the_vacuum_eV": {"about": "A thin slab's edges differ from a thick crystal's, and may be those of either face. An empty level within 1.2 eV of the vacuum is left out.", "r²SCAN+rVV10": {"clean_slab_over_the_whole_zone": {"highest_filled": -8.9, "lowest_empty": -6.58}, "free_adsorbate": {"highest_filled": -6.96}, "clean_slab_on_the_mesh": {"highest_filled": -9.01, "lowest_empty": -6.4}, "with_the_adsorbate_on_the_mesh": {"highest_filled": -7.03, "lowest_empty": -5.91, "shares_of_those_on_the_adsorbate": [0.98, 0.0]}}, "HSE06": {"clean_slab_over_the_whole_zone": {"highest_filled": -9.62, "lowest_empty": -6.35}, "free_adsorbate": {"highest_filled": -7.57}, "clean_slab_on_the_mesh": {"highest_filled": -9.74, "lowest_empty": -6.15}, "with_the_adsorbate_on_the_mesh": {"highest_filled": -7.56, "lowest_empty": -5.7, "shares_of_those_on_the_adsorbate": [0.99, 0.0]}}}, "runs_below": "They are those on the slab with its adsorbate, and any that ran out of memory. The references' had like inputs, and are left out with their warnings. The first steps were stopped after six on purpose, which the DFT code can call a failure.", "run_times": ["relaxations with a learned potential, and not DFT (80 atoms): 33 s on one shared H100.", "search for poses with the learned potential PET-MAD-S 1.6.0 and D3 (80 atoms): 930 s on 16 vCPUs (Intel Xeon).", "r²SCAN+rVV10 first steps from several poses in the DFT code, 3 runs (80 atoms): 397 to 1,152 s each on 8 vCPUs (AMD EPYC, Intel Xeon).", "r²SCAN+rVV10 relaxation, 4 runs (80 atoms): 163 to 1,621 s each on 8 vCPUs (AMD EPYC, Intel Xeon).", "r²SCAN+rVV10 single point, 2 runs (80 atoms): 723 to 2,598 s each on 8 vCPUs (AMD EPYC, Intel Xeon).", "rev-vdW-DF2 and RPBE single points (80 atoms): 73 s on 8 vCPUs (AMD EPYC).", "run in the DFT code that needed more memory, 2 runs: 881 to 1,373 s each on 8 vCPUs (AMD EPYC, Intel Xeon).", "HSE06 single point (80 atoms): 508 s on 16 vCPUs (AMD EPYC).", "ωB97M-V single point (80 atoms): 2,040 s on 16 vCPUs (AMD EPYC)."]}